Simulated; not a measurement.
{"formula": "Zn2SnGeN4", "space_group": "I-4", "property": "surface energy and band edges", "of": {"face": "(1 1 2)", "terminations": ["half a plane of N, with Zn2SnGe at 1.87 Å beneath it as cut", "half a plane of N, with 3 N at 0.18 Å beneath it as cut"]}, "method": {"name": "r²SCAN on a slab", "program": "dft"}, "notes": ["The cut leaves half of one plane on each side, and a face that ends in a whole plane can have very different values.", "The cut breaks 8.1 Zn–N (2.03 to 2.06 Å), 4.0 Sn–N (2.06 Å) and 1.3 Ge–N (1.87 Å) bonds per nm², for the two new faces together.", "The slab's two sides differ, so its energy and stress are their means, and any pair of numbers is in the order of the terminations.", "The slab is bare and stoichiometric. A learned potential (PET-OMat) chose its cut.", "The values leave out spin–orbit coupling.", "The remaining notes are on the crystal's structure and ground state.", "The gap in r²SCAN is typically 20 to 30% too narrow, by our tests."], "caution": "Some of these results are doubtful; see the notes after them.", "values": {"mean_surface_energy_J_per_m2": null, "ionisation_energy_eV": null, "electron_affinity_eV": null}, "structure": {"cell": {"a": 4.647, "c": 9.166}, "sites": [["Zn", "2a", 0, 0, 0], ["Zn", "2c", 0, 0.5, 0.25], ["Sn", "2b", 0, 0, 0.5], ["Ge", "2d", 0, 0.5, 0.75], ["N", "8g", 0.2306, 0.2647, 0.8673]], "relaxed_in": "r²SCAN", "starting_structure": "a calculated one from the Open Quantum Materials Database", "slab": {"atoms": 96, "thickness_A": 16.0, "surface_cell": {"a": 8.66, "b": 8.66, "gamma": 81.3}}}, "ground_state": {"method": "r²SCAN", "program": "dft", "energy_above_hull_meV_per_atom": 15, "magnetic_order": "none"}, "notes_on_the_results": {"notes": ["As cut, the slab has an electric field inside, from a polar cut or from charge that passes between its sides, and it wasn't relaxed. Another termination of this face needn't have one. Such a field tilts a slab's levels, and makes its energy depend on its thickness. So its figures are unreliable, and none is given as a value."], "on_the_method": {"known_error": "None applies, since it gives no value."}}, "run_times": {"this_property": ["The learned potential PET-OMat, first guess at the structure, which DFT may not use (8 atoms): 10 s on 4 vCPUs (AMD EPYC).", "The learned potential PET-OMat, screening and relaxations of candidate slabs, 4 runs (at most 128 atoms): from 44 s (1 face) to 6.1 min (14 faces) on 16 vCPUs, summing to 10 min.", "r²SCAN single point, 23 runs: from 16 s (48 atoms, 25 k-points, cell with vacuum) to 6.3 min (96 atoms, 49 k-points, cell with vacuum) on 16 vCPUs, summing to 41 min.", "r²SCAN single point, 9 runs: from 9 s (8 atoms, 128 k-points) to 40 s (24 atoms, 25 k-points, cell with vacuum) on 4 vCPUs (Intel Xeon), summing to 3.4 min.", "r²SCAN relaxation in a fixed cell, 8 runs (cell with vacuum): from 8 s (24 atoms, 16 k-points, 5 steps) to 2.4 min (48 atoms, 32 k-points, 5 steps) on 16 vCPUs, summing to 7.5 min.", "r²SCAN single point with band energies (48 atoms, 25 k-points, bands at 38 k-points, cell with vacuum): 94 s on 16 vCPUs (Intel Xeon).", "r²SCAN single point with band energies, 2 runs (8 atoms, bands at 1 k-point): 3 s (75 k-points) and 12 s (128 k-points) on 4 vCPUs (Intel Xeon).", "HSE06 single point (8 atoms, 128 k-points): 9 s on 16 vCPUs (AMD EPYC).", "HSE06 single point, 3 runs (cell with vacuum): from 75 s (32 atoms, 9 k-points) to 86 s (48 atoms, 10 k-points) on 16 vCPUs, summing to 4.0 min.", "Together these used 18 vCPU-hours.", "These runs were for 6 cuts of its faces together."]}}